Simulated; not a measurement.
{"formula": "Ba2HfS4", "space_group": "P2_1/m", "property": "Bader charges", "method": {"name": "r²SCAN+rVV10, with Bader's analysis of the density", "program": "our DFT code", "known_error": "In our tests on over 100 crystals, our DFT code's and VASP's mean charges of an element differed by 0.01 e in the median, and by about 0.3 e at most, in perchlorates, where our DFT code's match a calculation with all the electrons."}, "notes": ["A Bader charge is not an oxidation state: in a salt it's usually smaller, and in an alloy it also counts how the atoms share the space.", "Our own script averages the atoms' charges, and gives any maximum of the density on a bond between two like atoms of a non-metal or metalloid to those atoms.", "The values leave out spin–orbit coupling.", "The remaining notes are on the crystal's structure and ground state.", "The gap in r²SCAN+rVV10 is typically 20 to 30% too narrow, by our tests."], "structure": {"cell": {"a": 7.15, "b": 6.942, "c": 8.874, "beta": 109.12}, "sites": [["Ba", "2e", 0.2082, 0.25, 0.0475], ["Ba", "2e", 0.2801, 0.25, 0.5693], ["Hf", "2e", 0.7716, 0.25, 0.2027], ["S", "2e", 0.5702, 0.25, 0.3689], ["S", "2e", 0.5964, 0.25, 0.9249], ["S", "4f", 0.0016, 0.008, 0.7342]], "relaxed_in": "r²SCAN+rVV10", "starting_structure": "a calculated one from the Alexandria database"}, "values": {"mean_charges_e": {"Ba": 1.51, "Hf": 2.04, "S": -1.27}, "mean_basin_volumes_Å3": {"Ba": 27.5, "Hf": 14.3, "S": 34.7}}, "ground_state": {"method": "r²SCAN+rVV10", "program": "our DFT code", "energy_above_hull_meV_per_atom": 100, "magnetic_order": "none"}, "notes_on_the_results": {"notes": ["The remaining notes are on the crystal's structure and ground state.", "Another structure of this formula, one from the Materials Project in space group I4/mmm, lies 98 meV per atom below the crystal."]}, "run_times": {"this_property": ["Our DFT code, r²SCAN+rVV10 single point with Bader charges (14 atoms, 96 k-points): 14 s on 16 vCPUs (AMD EPYC)."]}}